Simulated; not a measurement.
{"formula": "CaMgIn", "space_group": "I4/mmm", "property": "optical response and colour of a metal", "method": {"name": "r²SCAN", "program": "dft", "known_error": "In our tests on 21 metals, its reflectance near 633 nm missed the measured one by 4 percentage points in the median, but by 19 to 28 in copper, TiN and AuAl₂, and in an earlier test by 38 in VN."}, "notes": ["The spectrum is that of independent particles, without local fields or spin–orbit coupling. The free electrons' damping isn't calculated, but taken as 0.1 eV. The transitions between bands are smeared by 0.1 eV, and their lifetimes, which would smooth peaks and dips, are left out.", "A reflectance is a flat surface's at normal incidence, and the colour is that of its mirror reflection in daylight. They and ε are means over polarisations. The film is free-standing and has that mean ε, and the sunlight is AM1.5G. The sphere is far smaller than the wavelength, and a value for a range is a mean over photon energy. The dip is the lowest clear local minimum from 390 to 750 nm, and its place is only rough.", "The lowest plasmon is taken as the first energy at which ε₁ rises through zero with an ε₂ under 2, or under 5 if that zero is sharp. The strongest peak of energy loss can lie far higher. Over 8 eV ε₁ often grazes zero, so the plasmon can be many eV wide, and another zero could have counted. Its energy hasn't been tested against measurement."], "values": {"unscreened_plasma_energy_of_free_electrons_eV": 4.34, "least_unscreened_plasma_energy_over_polarisations_eV": 3.72, "polarisation_of_plasmon_and_onset": "across c", "lowest_plasmon_eV": 10.89, "interband_onset_eV": null, "reflectance_percent": {"450 nm": 59, "550 nm": 62, "633 nm": 57, "650 nm": 59}, "permittivity_at_633_nm": {"ε1": -6.7, "ε2": 13}, "dip_in_reflectance": {"wavelength_nm": 620, "reflectance_percent": 56}, "interband_ε2": {"0.5 eV": 49, "0.75 eV": 30, "1 eV": 23, "1.25 eV": 24, "1.5 eV": 23, "2 eV": 13, "3 eV": 6.8, "5 eV": 3.8}, "plasmonic_quality_−ε1/ε2_at_633_nm": 0.5, "colour_CIELAB": {"L*": 82, "a*": -4, "b*": 2, "C*": 4}, "sunlight_absorbed_by_an_opaque_piece_percent": 36, "daylight_through_a_10_nm_film_percent": 31, "width_of_hyperbolic_range_eV": 0.0, "absorption_of_a_small_sphere_in_water_um2_per_um3": {"400 to 700 nm": 25, "700 to 1350 nm": 6.0}, "mean_interband_ε2_from_800_to_2500_nm": 28}, "structure": {"cell": {"a": 4.613, "c": 15.954}, "sites": [["Ca", "4e", 0, 0, 0.1698], ["Mg", "4c", 0, 0.5, 0], ["In", "4e", 0, 0, 0.3802]], "relaxed_in": "r²SCAN", "starting_structure": "a calculated one, made by putting other elements into a structure from the Materials Project or the Crystallography Open Database and relaxing it with the learned potential PET-OMat"}, "ground_state": {"method": "r²SCAN", "program": "dft", "energy_above_hull_meV_per_atom": 51, "magnetic_order": "none"}, "notes_on_the_results": {"notes": ["The free electrons' plasma energy is 4.34 eV (4.6 across c and 3.7 along c). The plasmon is given for light polarised across c, where the crystal conducts best. With the transitions between bands, the lowest plasmon lies at 10.89 eV, where that polarisation's ε₁ rises through zero and ε₂, with the free electrons' part, is 0.18.", "For light polarised across c, the ε₂ of the transitions between bands is already over 1 at 0.3 eV, the lowest energy that is looked at, so no onset is given. A clear window, in which it stays under 1 just above the plasmon, is looked for only where the plasmon lies under 5 eV.", "At 633 nm, by axis, ε is −2.9 + 11i across c and −14 + 18i along c. Depending on the polarisation, it reflects 50% across c and 70% along c, a contrast of 20 points.", "The absorption of a small sphere of it in water has no strong, clear peak between 0.5 and 5 eV, but rises to 137 μm² per μm³ by 5 eV. The sphere's plasmon needs ε₁ near −3.5 and a small ε₂.", "From 1.27 eV to 1.37 eV, ε₁ is negative for one polarisation and positive for another. But to count as hyperbolic it has to be larger in size than ε₂ in both, and no such range is 0.05 eV wide. Within that stretch it comes nearest at 1.32 eV, where ε is −11 + 23i across c and 1.1 + 31i along c.", "The remaining notes are on the crystal's structure and ground state.", "The crystal lies 51 meV per atom above another structure of this formula, one from OQMD in space group P-62m."]}, "run_times": {"this_property": ["r²SCAN single point with independent-particle optics (6 atoms, 400 k-points, 200-point k-mesh for the optics, 91 bands, k·p interpolation between the k-points): 27 s on 4 vCPUs (AMD EPYC)."]}}